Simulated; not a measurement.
{"formula": "Cs2RbSrF5", "space_group": "Immm", "property": "refractive index and optical absorption", "method": {"name": "r²SCAN by independent particles, moved to HSE06's gap, without excitons, local fields, phonons or spin–orbit coupling", "program": "dft", "known_error": "In our tests on 54 crystals with direct gaps over 1.2 eV, it missed the refractive index measured below the gap by 3% on average, while Abbe numbers were about a quarter too high, and absorption near the edge was often only half the measured."}, "notes": ["The onsets rest on HSE06's gap, which is too narrow in such halides, and leave out excitons, which lower a real edge and so take back part of that error. In our tests on five, that gap lay from 1.5 eV under the measured edge of absorption to 0.3 above it.", "The remaining notes are on the crystal's structure and ground state.", "The gap of a halide in r²SCAN is typically 25 to 35% too narrow, by our tests."], "values": {"refractive_index_at_long_wavelengths": 1.46, "electronic_permittivity": 2.12, "refractive_index_at_589_nm": 1.47, "refractive_index_at_589_nm_by_polarisation": {"along a": 1.47, "along b": 1.46, "along c": 1.47}, "birefringence_at_long_wavelengths": 0.006, "birefringence_at_589_nm": 0.006, "abbe_number": 80, "onset_of_direct_absorption_at_1_per_μm_eV": 7.26, "onset_above_band_gap_eV": 0.12, "onset_of_direct_absorption_at_10_per_μm_eV": 8.57, "direct_absorption_at_589_nm_per_μm": 0, "efficiency_of_an_ideal_solar_cell_0.5_μm_thick_by_direct_absorption_percent": 0.0}, "structure": {"cell": {"a": 4.638, "b": 6.691, "c": 14.203}, "sites": [["Cs", "4i", 0, 0, 0.2848], ["Rb", "2b", 0, 0.5, 0.5], ["Sr", "2d", 0.5, 0, 0.5], ["F", "2c", 0.5, 0.5, 0], ["F", "8l", 0, 0.2518, 0.1218]], "relaxed_in": "r²SCAN", "starting_structure": "a calculated one from the Alexandria database"}, "ground_state": {"method": "r²SCAN", "program": "dft", "energy_above_hull_meV_per_atom": 74, "magnetic_order": "none"}, "notes_on_the_results": {"notes": ["Every transition is moved up by 1.18 eV, which makes the least direct gap 7.16 eV, as in HSE06. That is also its band gap, to within 0.02 eV.", "The transition across r²SCAN's least direct gap, at Γ, is weak: its Kane energy 2|p|²/m is 0.73 eV, as a mean over polarisations (0.00 along a, 2.2 along b and 0.00 along c). That is summed over the 2 transitions within about 0.03 eV of the lowest. The first transition at that point whose mean Kane energy is 1 eV or more lies 0.41 eV higher.", "Some polarisation reaches 1 per μm at 7.19 eV, and at 7.57 eV all of them do, a spread of 0.38 eV. By axis, it is first reached at 7.57 eV along a, 7.19 eV along b and 7.25 eV along c.", "Up to 14 eV, the mean ε₂, smoothed by 0.1 eV, has a peak of 2.0 at 10.9 eV."]}, "run_times": {"this_property": ["HSE06 single point with band energies (9 atoms, 32 k-points, bands at 6 k-points): 14 s on 16 vCPUs (Intel Xeon).", "r²SCAN single point with independent-particle optics (9 atoms, 72 k-points, 86 bands, k·p interpolation between the k-points): 59 s on 4 vCPUs (Intel Xeon).", "r²SCAN single point with independent-particle optics (9 atoms, 72 k-points, 1 k-point for the optics, 32 empty bands): 24 s on 4 vCPUs (Intel Xeon).", "Together these used 9.3 vCPU-minutes."]}}